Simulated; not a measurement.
{"step": "Co(CH3N(CH3)CH2CHN(CH3)CH3)Cl* → CoCl* + CH3N(CH3)CH2CHN(CH3)CH3*", "face": "Co(0001)", "about": "Part of a network of reactions for the thermal atomic layer deposition of Co on itself. The slab was cut from the crystal at rev-vdW-DF2's lattice (a = 2.478, c = 4.003 Å), and is 6.0 Å thick, with its lowest 50% of atoms held. It's a magnet in rev-vdW-DF2, with up to 1.7 μB on an atom, and the learned potentials that proposed its structures take no spin. In rev-vdW-DF2's tests of this slab with Cl, CO and an adatom, a finer k-mesh than the energies' moved an energy of adsorption by up to 0.02 eV (1.2%), a wider cell (where the site was the same) by 0.01 eV (0.7%), and more held layers by 0.02 eV (0.9%), where the percentages are of those energies' mean size. r²SCAN+rVV10 makes the clean slab a stronger magnet than rev-vdW-DF2 does (1.80 μB an atom against 1.67), and can stand apart on it: counted from CH₄ and H₂, it puts a C atom 0.67 eV higher, against at most 0.13 on the pure metals without spin.", "method": "Plane-wave PAW DFT in our DFT code. rev-vdW-DF2 made the structures and vibrations, from starts that learned potentials proposed, and r²SCAN+rVV10, optB88-vdW and RPBE are single points on those structures. optB88-vdW is close kin to rev-vdW-DF2, so their agreement shows little, and RPBE has no dispersion, so it binds large fragments too weakly. A star marks what is adsorbed. Each fragment is alone in its cell on a clean face, where a film that grows is crowded and rough. Energies are electronic, with no zero-point energy unless they say so. The slab is Co100, with its lowest 50 atoms held, in a cell of 1.33 nm² by 25 Å, with a dipole correction. Its k-mesh is 2×2 shifted for structures and 2×2 shifted for energies, which are extrapolated from a Gaussian smearing of 0.2 eV. Each energy had a search for lower electronic states. rev-vdW-DF2's also tested for a magnet, and the other methods have spin only where it found one. Wavenumbers are with the slab held still, so by the reduced mass the stretch of a bond to one of its atoms is too low, by up to about half where that atom is much the lighter. Reactants and products are each at their lowest found, and apart, from runs that aren't among those timed here. Atoms count as bonded within 1.22 times the sum of their covalent radii plus 0.1 Å, and hollows of different stacking aren't told apart.", "search": "The learned potential PET-MAD began 32 scans, and refined the lowest, which it also tried at 24 other places. Another learned potential climbed from 32 copies of the lowest tops. DFT tried 2 of the lowest paths, and a lower one may exist. Moves between sites and conformers are taken to be faster than the step. One calculator jumped between all these structures, which is the likely cause of any warning on its trajectory's energy.", "known_errors": ["Against 15 barriers of small molecules on Ru, Rh, Ir and NiAl, derived from measurements (three are those of functionals that match molecular beams, one of them RPBE), the mean absolute error was 0.41 eV (46% of the mean size) in rev-vdW-DF2, 0.50 (55%) in r²SCAN+rVV10, 0.35 (39%) in optB88-vdW and 0.16 (18%) in RPBE. On average rev-vdW-DF2 put the 7 from the gas 0.56 eV (77%) too low, the 5 splittings on the surface 0.29 eV (31%) too low and the 3 recombinations 0.28 eV (22%) too high. In rev-vdW-DF2, 29 differences between them of over 0.2 eV (0.87 on average) were 58% off, and 86% had the right sign. So rev-vdW-DF2 missed our pass mark (0.2 eV and 25%, with differences under 50% off and 85% right in sign). RPBE met it. Trends between faces are barely tested. No measured case had a halogen, a precursor or a large ligand, or was on Mo or a silicide.", "In all 26 whole reactions that were checked against tabulated enthalpies (of metal halides, carbonyls and RuO₄), all four methods put the way from the gaseous precursor to the film too far uphill, by a mean 1.6 to 1.9 eV a molecule (47% to 57% of the mean size). Their spread doesn't show this error, and how it's shared among the steps is unknown.", "A random 162 steps were searched again on PET-MAD alone, about three times as hard and from another seed. In rev-vdW-DF2 its top was over 0.1 eV lower (about 14% of a typical barrier) in 24, and that much higher in 11. Only 10 of the lower ones were converged saddles that lead to the products, and those were at most 0.5 eV lower.", "As a test of the program alone, VASP made r²SCAN+rVV10 single points on the same structures for 1099 steps of smaller fragments without spin. Its barriers differed from our DFT code's by a mean 0.004 eV (0.6% of their mean size), and by at most 0.03."], "outcome": "The top is a saddle that was converged on DFT's forces, with a negative curvature along its mode. DFT relaxations from its two sides gave the structures before and after it. Those could stop at 0.05 eV/Å, so either may be a shelf and no true minimum.", "top_above_the_reactants_eV": {"rev-vdW-DF2": 0.8, "r²SCAN+rVV10": 1.02, "optB88-vdW": 0.77, "RPBE": 0.9, "range": "0.25 eV, 29% of their mean size (0.25 eV without RPBE)"}, "reaction_energy_eV": {"rev-vdW-DF2": 0.1, "r²SCAN+rVV10": 0.12, "optB88-vdW": 0.1, "RPBE": -0.01, "range": "0.13 eV, of values near zero (0.02 eV without RPBE)", "signs": "too near zero to tell"}, "rates": {"about": "By transition-state theory, at kT/h over the highest in free energy of the top and the two sides, with no tunnelling, diffusion or count of equivalent paths. Where two fragments meet, a constant is per site, and is to be multiplied by both coverages. The adsorbate's atoms vibrate harmonically on a rigid slab, with imaginary modes and those under 50 cm⁻¹ raised to that, which understates the entropy of what is loosely bound.", "°C": [200, 300, 400], "forward": {"rev-vdW-DF2_zero_point_change_to_the_top_eV": -0.07, "rev-vdW-DF2_prefactor_over_the_top_at_300_°C_per_s": "1.2e+13", "log10_rate_constant_per_s": {"rev-vdW-DF2": [5.3, 6.7, 7.7], "r²SCAN+rVV10": [2.9, 4.7, 6.0], "optB88-vdW": [5.6, 6.9, 7.9], "RPBE": [4.2, 5.8, 6.9], "range": [2.7, 2.2, 1.9], "range_without_RPBE": [2.7, 2.2, 1.9]}}, "backward": {"rev-vdW-DF2_zero_point_change_to_the_top_eV": -0.04, "rev-vdW-DF2_prefactor_over_the_top_at_300_°C_per_s": "4.0e+12", "log10_rate_constant_per_s": {"rev-vdW-DF2": [5.5, 6.7, 7.6], "r²SCAN+rVV10": [3.4, 5.0, 6.2], "optB88-vdW": [5.8, 7.1, 7.9], "RPBE": [3.3, 4.9, 6.1], "range": [2.5, 2.2, 1.8], "range_without_RPBE": [2.4, 2.1, 1.7]}}}, "in_rev-vdW-DF2": {"apart": {"Co(CH3N(CH3)CH2CHN(CH3)CH3)Cl*": "Co to 4 Co; N to 1 Co; C to 2 Co; H to 1 Co; Cl to 1 Co", "CoCl*": "Co to 3 Co", "CH3N(CH3)CH2CHN(CH3)CH3*": "N to 1 Co (×2); C to 2 Co; H to 1 Co"}, "along_the_path": {"before": {"eV_against_the_top_on_the_structures_mesh": -0.39, "parting_Co1–C11_Å": 1.96, "bonded": "Co to 4 Co; N to 1 Co; C to 1 Co; H to 1 Co; Cl to 1 Co"}, "top": {"eV_against_the_top_on_the_structures_mesh": 0.0, "parting_Co1–C11_Å": 2.53, "bonded": "Co to 4 Co; N to 1 Co; C to 1 Co; Cl to 1 Co"}, "after": {"eV_against_the_top_on_the_structures_mesh": -0.93, "parting_Co1–C11_Å": 5.46, "bonded": "Co to 3 Co; N to 1 Co (×2); C to 1 Co"}}, "at_the_top": {"bonds_to_the_slab_Å": {"Co1–Co(s)": [2.19, 2.23, 2.59, 2.6], "N6–Co(s)": [2.26], "C11–Co(s)": [2.0], "Cl25–Co(s)": [2.38]}, "own_bonds_Å": {"C2–N6": 1.48, "N6–C7": 1.47, "N6–C11": 1.49, "C11–C13": 1.54, "C13–N16": 1.48, "N16–C17": 1.47, "N16–C21": 1.47, "Co1–Cl25": 2.21}, "bader_charge_e": -0.4, "bader_charges_e": {"Co1": 0.36, "C2": 0.29, "N6": -0.94, "C7": 0.29, "C11": 0.07, "C13": 0.28, "N16": -0.92, "C17": 0.3, "C21": 0.3, "Cl25": -0.55}, "work_function_eV": {"clean": 5.22, "with_it": 3.95}, "d_band_centre_of_the_bonded_atoms_when_clean_eV": -1.39, "moment_of_the_cell_μB": {"clean": 165.6, "with_it": 166.45}, "largest_move_of_a_slab_atom_Å": 0.19, "wavenumbers_cm-1": "108i 49 61 68 80 107 132 140 153 160 175 184 197 230 247 270 273 286 298 312 326 400 436 447 467 485 532 775 811 867 937 973 986 1003 1011 1024 1066 1074 1098 1133 1138 1174 1211 1217 1223 1280 1329 1370 1385 1398 1406 1411 1416 1427 1428 1429 1438 1441 1443 1487 2658 2783 2801 2855 2858 2866 2882 2918 2965 2966 2977 3002 3006 3011 3018", "structure_Å": "Co1 0.00 0.00 1.65; C2 1.88 3.85 3.07; H3 2.13 3.51 4.09; H4 1.28 4.77 3.13; H5 2.80 4.07 2.51; N6 1.10 2.81 2.35; C7 -0.15 2.57 3.10; H8 -0.78 1.84 2.56; H9 -0.72 3.50 3.16; H10 0.06 2.20 4.12; C11 1.91 1.60 2.06; H12 2.95 1.98 1.98; C13 1.99 0.46 3.08; H14 1.03 -0.10 3.25; H15 2.23 0.84 4.10; N16 3.01 -0.54 2.68; C17 4.34 -0.10 3.11; H18 4.39 -0.01 4.21; H19 5.09 -0.83 2.77; H20 4.60 0.87 2.66; C21 2.71 -1.85 3.29; H22 3.48 -2.57 2.99; H23 2.69 -1.78 4.40; H24 1.73 -2.21 2.93; Cl25 -1.70 -1.11 2.53; Co(s) -1.86 -1.03 0.16; Co(s) 0.68 -1.13 -0.10; Co(s) -0.70 1.20 -0.09; Co(s) 1.78 1.11 0.12; Co(s) 0.65 3.29 0.19"}}, "notes": ["Whatever has over nine atoms other than H is in a wider cell than the rest. Each energy is taken against its own cell's clean slab."], "notes_on_the_results": {"doubts": ["The minimum just after the top lies 0.23 eV below the products apart, so the way back from there is that much higher."]}, "run_times": ["a search for a fragment's poses with the learned potential PET-MAD (125 atoms): 2,748 s on 16 vCPUs (Intel Xeon).", "a search for a step's saddles with the learned potential PET-MAD (125 atoms): 3,434 s on 16 vCPUs (Intel Xeon).", "rev-vdW-DF2 search for a saddle and its ends in our DFT code, with the learned potential PET-MAD choosing the steps, 2 runs (125 atoms): 3,053 to 10,433 s each on 16 vCPUs (Intel Xeon).", "rev-vdW-DF2 relaxation of a slab in our DFT code (100 atoms): 225 s on 16 vCPUs (AMD EPYC).", "rev-vdW-DF2 single point on a slab in our DFT code, with a search for lower electronic states, 3 runs (100 to 125 atoms): 356 to 685 s each on 16 vCPUs (AMD EPYC, Intel Xeon).", "r²SCAN+rVV10 single point on a slab in our DFT code, with a search for lower electronic states, 2 runs (100 to 125 atoms): 809 to 836 s each on 16 vCPUs (Intel Xeon).", "optB88-vdW single point on a slab in our DFT code, with a search for lower electronic states, 2 runs (100 to 125 atoms): 289 to 746 s each on 16 vCPUs (AMD EPYC, Intel Xeon).", "RPBE single point on a slab in our DFT code, with a search for lower electronic states, 2 runs (100 to 125 atoms): 297 to 490 s each on 16 vCPUs (AMD EPYC, Intel Xeon).", "searches for saddles and their ends with a learned potential, and not DFT (125 atoms): 36 s on one shared H100.", "rev-vdW-DF2 force constants of an adsorbate by finite differences in our DFT code, 5 runs (125 atoms): 2,172 to 6,102 s each on 16 vCPUs (AMD EPYC, Intel Xeon)."]}